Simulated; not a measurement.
{"formula": "Cs2TlAlH6", "space_group": "Fm-3m", "property": "spin–orbit splittings at the band edges", "method": {"name": "r²SCAN with spin–orbit coupling", "program": "dft", "known_error": "In our tests on 11 semiconductors with no atom heavier than tellurium, r²SCAN's split-off energies were typically 5% under the measured ones (in Carrier and Wei, arXiv:cond-mat/0403409), while its gaps are usually too narrow, and its spin splittings have had only one test against measurement (Sakano et al., arXiv:1205.3005)."}, "notes": ["The bands, and so the gap, were made self-consistent with spin–orbit coupling, with no atom moved.", "The crystal has an inversion, which with time reversal keeps every level twofold, so no band's spins are split.", "The remaining notes are on the crystal's structure and ground state.", "The gap in r²SCAN is typically 20 to 30% too narrow, by our tests.", "With spin–orbit coupling a gap in r²SCAN is usually too narrow, so it needn't be nearer the real one than the gap without."], "structure": {"cell": {"a": 8.831}, "sites": [["Cs", "8c", 0.25, 0.25, 0.25], ["Tl", "4a", 0, 0, 0], ["Al", "4b", 0.5, 0.5, 0.5], ["H", "24e", 0.2983, 0, 0]], "relaxed_in": "r²SCAN", "starting_structure": "a calculated one from the Materials Project"}, "values": {"r²SCAN_gap_without_the_coupling_eV": 1.47, "r²SCAN_gap_with_the_coupling_eV": 1.34, "valence_top_at": "X", "conduction_bottom_at": "L", "valence_spin_splitting_meV": 0, "valence_spin_splitting_coefficient_α_eV_Å": 0, "conduction_spin_splitting_meV": 0, "conduction_spin_splitting_coefficient_α_eV_Å": 0}, "ground_state": {"method": "r²SCAN", "program": "dft", "energy_above_hull_meV_per_atom": 63, "magnetic_order": "none"}, "notes_on_the_results": {"notes": ["Without the coupling, neither edge is a threefold level that lies clear of the other bands, so no split-off energy is given."]}, "run_times": {"this_property": ["r²SCAN+SOC single point with band energies (10 atoms, 4×4×4 k-mesh, with a search for the band edges over many further k-points): 9 s on 16 vCPUs (Intel Xeon)."]}}